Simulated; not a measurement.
{"material": "amorphous Si₅₀K₂₈Zn₂₂ oxide", "family": "silicate glasses and oxynitrides", "design": {"base": "Si", "second": "K", "second_percent": 28, "third": "Zn", "third_percent": 22, "fourth": null, "fourth_percent": 0, "nitrogen": 0}, "nominal_atomic_percent": {"K": 11.86, "O": 57.63, "Si": 21.19, "Zn": 9.32}, "method": "One cell of this glass, which learned potentials quenched from the melt and DFT then relaxed. One cell's values scatter about the glass's. Springs kept the hot anions from pairing. So fast a quench leaves more disorder than a real glass has, and the composition may really crystallise or unmix. VASP then calculated the cells in r²SCAN+rVV10 at one k-point, without spin. A cell counts as relaxed if no force is over 0.15 eV/Å. A learned potential proposes how the ions follow a strain or a field, and directions in which it slides are pinned. That can leave one cell's modulus a fifth too high. The moduli are Voigt's averages, an upper bound. Neighbours are counted within 1.32 times the cation's usual distance to its three nearest anions, and their means are over the cations. The mean bond length averages each kind of bond's median. The formation energy is from the elements' crystals and molecules, whose runs had their own cutoff and k-meshes, with no correction. The electrons' responses are plain r²SCAN's. The spectrum is of independent electrons on a finer mesh, with the empty bands raised by HSE06's shift. Tauc's line is fitted where α is 30,000 to 200,000 per cm, and no gap is given where it ends well below the cells' lowest transitions. The index is at 633 nm, from ε∞ in a finite field, with that spectrum's dispersion.", "check_against_measurements": {"summary": "Against measurements on dense films and bulk glasses of oxides and oxynitrides, this method's mean error, and its root-mean-square error in a change, were: density 1% low and 5% (45 cases); Young's modulus 18% low and 21% (29 cases); index 1% high and 3% (34 cases); dielectric constant κ 3% low and 37% (76 cases); Tauc gap 13% low and 23% (31 cases, and 1 with no value). Over amorphous materials of all sorts, they were 1% high and 2% for 50 bond lengths, and 1% high and 13% for 53 coordination numbers. No formation energy or thermal conductivity was compared.", "properties": {"density": {"bar": "met", "least_change_taken_as_resolved": "12%"}, "Young's modulus": {"bar": "missed, with an error in a change of 21% (23% among films), against a bar of 11% and 64% for predicting no change", "least_change_taken_as_resolved": "26%"}, "refractive index": {"bar": "missed, with an error in a change of 4.1% among films, against a bar of 3.5% and 19% for predicting no change", "least_change_taken_as_resolved": "7%"}, "dielectric constant κ": {"bar": "missed, with an error in a change of 37% (45% among films), against a bar of 15% and 90% for predicting no change", "least_change_taken_as_resolved": "57%"}, "Tauc gap": {"bar": "missed, with an error in a change of 23%, against a bar of 9% and 39% for predicting no change", "least_change_taken_as_resolved": "26%"}, "mean bond length": {"bar": "missed, with an error in a change of 2.7% among films, against a bar of 2% and 22% for predicting no change", "least_change_taken_as_resolved": "4%"}, "mean coordination number": {"bar": "missed, with an error in a change of 13% (15% among films), against a bar of 10% and 69% for predicting no change", "least_change_taken_as_resolved": "17%"}}}, "atoms_in_the_cell": {"K": 12, "O": 58, "Si": 21, "Zn": 10}, "density_g_per_cm3": 2.619, "youngs_modulus_gpa": 39.466, "mean_coordination": 4.651, "mean_bond_length_angstrom": 2.174, "formation_energy_ev_per_atom": -2.545, "bulk_modulus_gpa": 28.985, "shear_modulus_gpa": 15.501, "failures": [], "structure_from_the_learned_potential": {"cubic_cell_side_angstrom": 11.968, "positions_angstrom": {"K": [[0.539, 9.092, 5.052], [1.281, 0.54, 11.086], [3.756, 8.087, 2.358], [9.983, 5.458, 5.527], [7.332, 11.067, 4.044], [10.053, 9.623, 0.655], [1.117, 6.76, 10.052], [9.485, 5.614, 0.944], [4.222, 2.011, 6.702], [0.122, 2.666, 2.101], [5.543, 10.544, 8.425], [4.123, 2.212, 2.81]], "O": [[3.971, 4.331, 8.738], [11.207, 9.193, 9.346], [10.521, 11.126, 7.64], [3.361, 11.765, 7.847], [11.656, 2.046, 5.769], [1.553, 1.751, 8.177], [6.418, 2.282, 8.114], [9.739, 11.847, 2.595], [1.4, 6.775, 2.649], [9.094, 7.708, 2.483], [11.546, 9.921, 2.792], [6.798, 0.23, 9.964], [8.757, 0.652, 6.191], [7.456, 7.601, 7.162], [7.359, 5.295, 8.66], [5.164, 6.505, 7.813], [4.055, 4.745, 6.186], [0.128, 4.687, 3.842], [1.195, 11.83, 6.254], [10.746, 11.606, 10.335], [4.608, 3.726, 0.492], [5.257, 1.149, 0.553], [7.803, 8.554, 4.73], [7.222, 10.418, 0.814], [7.369, 4.031, 2.468], [2.026, 1.873, 4.629], [9.902, 8.022, 6.323], [9.574, 2.588, 2.263], [5.508, 5.81, 1.767], [6.571, 7.746, 9.563], [5.394, 8.525, 11.957], [4.282, 6.9, 4.503], [10.303, 4.732, 10.483], [7.208, 6.264, 3.75], [7.614, 1.435, 2.918], [6.09, 2.752, 10.566], [8.561, 2.261, 9.721], [10.199, 3.571, 7.522], [0.892, 11.2, 8.8], [2.677, 4.822, 3.97], [1.157, 4.38, 6.786], [6.549, 8.516, 2.474], [8.283, 10.11, 6.692], [5.656, 5.905, 11.184], [11.361, 2.401, 11.428], [11.959, 6.609, 7.722], [0.264, 4.769, 0.269], [7.615, 7.742, 0.053], [10.224, 10.778, 4.998], [1.213, 6.593, 5.343], [3.43, 2.093, 10.776], [0.087, 0.309, 3.826], [3.264, 6.054, 0.323], [0.782, 3.95, 9.712], [2.566, 6.401, 7.68], [8.625, 0.852, 0.382], [8.654, 3.328, 4.742], [5.253, 4.404, 3.964]], "Si": [[8.922, 1.093, 1.915], [11.639, 3.931, 10.941], [4.086, 5.373, 4.667], [9.481, 11.239, 6.412], [8.397, 8.545, 6.233], [4.683, 5.337, 0.431], [7.783, 7.737, 3.314], [0.763, 0.982, 5.153], [11.278, 10.799, 9.062], [6.702, 6.721, 8.274], [6.328, 5.155, 3.006], [7.032, 1.744, 9.506], [8.281, 2.94, 3.275], [6.279, 7.401, 11.104], [4.815, 2.342, 11.542], [3.916, 5.502, 7.612], [1.306, 5.783, 3.898], [10.912, 11.135, 3.525], [1.174, 5.985, 6.885], [6.758, 8.923, 0.912], [1.832, 0.151, 7.788]], "Zn": [[0.998, 3.477, 5.101], [2.503, 3.061, 9.431], [0.047, 3.095, 7.889], [10.859, 8.109, 7.916], [5.912, 3.985, 8.929], [9.866, 1.295, 10.806], [9.598, 2.341, 6.191], [1.579, 5.737, 1.087], [9.209, 4.036, 9.071], [6.782, 0.099, 11.895]]}}, "structure_relaxed_by_dft": {"cubic_cell_side_angstrom": 11.874, "positions_angstrom": {"K": [[0.531, 9.069, 5.142], [1.321, 0.499, 11.025], [3.727, 8.063, 2.318], [9.86, 5.457, 5.45], [7.203, 10.989, 4.036], [10.002, 9.52, 0.605], [1.186, 6.727, 10.024], [9.443, 5.525, 0.974], [4.169, 2.023, 6.604], [0.187, 2.632, 2.062], [5.542, 10.422, 8.303], [4.194, 2.16, 2.831]], "O": [[3.93, 4.306, 8.682], [11.115, 9.099, 9.336], [10.421, 11.054, 7.627], [3.352, 11.643, 7.706], [11.52, 2.026, 5.703], [1.531, 1.716, 8.101], [6.337, 2.233, 8.021], [9.616, 11.695, 2.559], [1.361, 6.817, 2.648], [9.044, 7.657, 2.43], [11.442, 9.778, 2.818], [6.76, 0.174, 9.86], [8.609, 0.666, 6.2], [7.491, 7.454, 7.061], [7.322, 5.215, 8.608], [5.148, 6.465, 7.742], [4.012, 4.727, 6.127], [0.086, 4.687, 3.786], [1.152, 11.714, 6.177], [10.701, 11.519, 10.307], [4.578, 3.694, 0.496], [5.19, 1.095, 0.566], [7.783, 8.52, 4.682], [7.232, 10.329, 0.812], [7.319, 4.003, 2.404], [1.995, 1.861, 4.562], [9.911, 8.019, 6.251], [9.523, 2.543, 2.299], [5.486, 5.807, 1.724], [6.584, 7.697, 9.456], [5.373, 8.475, 11.827], [4.274, 6.896, 4.466], [10.188, 4.688, 10.42], [7.184, 6.214, 3.738], [7.519, 1.418, 2.896], [6.063, 2.691, 10.491], [8.511, 2.222, 9.587], [10.108, 3.603, 7.442], [0.909, 11.065, 8.722], [2.636, 4.838, 3.914], [1.193, 4.322, 6.741], [6.489, 8.446, 2.46], [8.192, 10.022, 6.692], [5.595, 5.853, 11.038], [11.305, 2.379, 11.353], [11.826, 6.486, 7.737], [0.262, 4.762, 0.27], [7.582, 7.643, 0.05], [10.11, 10.733, 4.992], [1.156, 6.562, 5.339], [3.392, 2.067, 10.686], [0.057, 0.306, 3.748], [3.226, 6.029, 0.308], [0.77, 3.94, 9.62], [2.541, 6.387, 7.636], [8.545, 0.893, 0.362], [8.507, 3.326, 4.738], [5.205, 4.387, 3.911]], "Si": [[8.84, 1.071, 1.903], [11.545, 3.914, 10.859], [4.049, 5.369, 4.614], [9.371, 11.174, 6.408], [8.384, 8.483, 6.178], [4.644, 5.306, 0.408], [7.741, 7.686, 3.28], [0.727, 0.97, 5.082], [11.199, 10.7, 9.028], [6.693, 6.645, 8.19], [6.292, 5.132, 2.962], [6.984, 1.69, 9.398], [8.199, 2.918, 3.261], [6.255, 7.336, 10.988], [4.775, 2.302, 11.462], [3.883, 5.478, 7.555], [1.256, 5.796, 3.872], [10.795, 11.015, 3.504], [1.145, 5.925, 6.869], [6.736, 8.842, 0.9], [1.818, 0.124, 7.696]], "Zn": [[0.953, 3.468, 5.042], [2.469, 3.032, 9.341], [0.024, 3.071, 7.835], [10.761, 8.005, 7.911], [5.847, 3.93, 8.869], [9.805, 1.306, 10.708], [9.471, 2.342, 6.173], [1.556, 5.722, 1.125], [9.092, 4.049, 8.986], [6.736, 0.075, 11.791]]}}, "run_times": ["melt and quench on the learned potential PET-MAD-S 1.6 (with VASP's single points, to correct its pressure), 6 runs (99 to 102 atoms): 6,572 to 10,178 s each on 4 vCPUs (AMD EPYC).", "r²SCAN+rVV10 relaxation in VASP, 6 runs (99 to 102 atoms): 1,493 to 5,429 s each on 16 vCPUs (AMD EPYC, Intel Xeon).", "r²SCAN response to a field in VASP, 4 runs (99 to 102 atoms): 1,431 to 3,577 s each on 16 vCPUs (AMD EPYC, Intel Xeon).", "r²SCAN response to a field in VASP (again, by damped steps, as the Born charges had missed their sum rule) (99 atoms): 2,224 s on 16 vCPUs (Intel Xeon).", "r²SCAN+rVV10 force constants in VASP, 4 runs (99 to 102 atoms): 1,281 to 2,430 s each on 16 vCPUs (AMD EPYC, Intel Xeon).", "r²SCAN+rVV10 elastic constants in VASP, 6 runs (99 to 102 atoms): 2,686 to 4,143 s each on 16 vCPUs (AMD EPYC).", "HSE06 levels in VASP, 4 runs (99 to 102 atoms): 268 to 402 s each on 16 vCPUs (AMD EPYC, Intel Xeon).", "r²SCAN optical spectrum in VASP, 4 runs (99 to 102 atoms): 869 to 1,607 s each on 16 vCPUs (AMD EPYC)."]}